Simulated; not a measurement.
{"formula": "C12H10N2O5", "space_group": "P-1", "property": "band gap", "method": {"name": "HSE06, without phonons or spin–orbit coupling, but for the values that name the coupling", "program": "dft", "known_error": ""}, "notes": ["HSE06's band edges were sought on its k-mesh, at points where the ground state's bands lie at or near their edges, and where its own levels pointed to a narrower gap. So a place that symmetry doesn't fix is usually taken from those bands, and is only rough.", "Coordinates of k are in the reciprocal axes of the conventional cell."], "values": {"band_gap_eV": 3.29, "gap_type": "indirect, but nearly direct", "valence_top_at": "zone-boundary point k = (0.5, −0.5, 0.5)", "conduction_bottom_at": "near k = (0.25, −0.15, 0.43)", "least_direct_gap_eV": 3.3, "least_direct_gap_at": "near k = (0.33, −0.33, 0.5)", "band_gap_with_spin_orbit_eV": 3.29}, "structure": {"cell": {"a": 6.189, "b": 6.811, "c": 13.619, "alpha": 97.66, "beta": 92.53, "gamma": 106.78}, "sites": [["C", "2i", 0.0423, 0.0429, 0.2205], ["C", "2i", 0.1142, 0.884, 0.1729], ["C", "2i", 0.1489, 0.9193, 0.82], ["C", "2i", 0.1869, 0.1994, 0.9525], ["C", "2i", 0.2294, 0.2621, 0.6052], ["C", "2i", 0.265, 0.0425, 0.9069], ["C", "2i", 0.2962, 0.3411, 0.048], ["C", "2i", 0.305, 0.6166, 0.4118], ["C", "2i", 0.3101, 0.2027, 0.5172], ["C", "2i", 0.3859, 0.5585, 0.3233], ["C", "2i", 0.3792, 0.3851, 0.6856], ["C", "2i", 0.4568, 0.7358, 0.4912], ["H", "2i", 0.0536, 0.6471, 0.058], ["H", "2i", 0.0495, 0.2177, 0.6137], ["H", "2i", 0.1359, 0.1339, 0.2883], ["H", "2i", 0.1259, 0.5663, 0.4212], ["H", "2i", 0.2084, 0.7959, 0.7836], ["H", "2i", 0.1949, 0.1111, 0.4548], ["H", "2i", 0.2596, 0.8423, 0.1997], ["H", "2i", 0.2709, 0.4698, 0.26], ["H", "2i", 0.4147, 0.0163, 0.9391], ["H", "2i", 0.4074, 0.5412, 0.8206], ["O", "2i", 0.1642, 0.7408, 0.5888], ["O", "2i", 0.2114, 0.4809, 0.0783], ["O", "2i", 0.2903, 0.4454, 0.7667], ["O", "2i", 0.4618, 0.3015, 0.0886], ["O", "2i", 0.4927, 0.1052, 0.346], ["N", "2i", 0.0001, 0.2295, 0.9112], ["N", "2i", 0.3713, 0.7935, 0.5833]], "relaxed_in": "r²SCAN+rVV10", "starting_structure": "a measured one from the Crystallography Open Database"}, "ground_state": {"method": "r²SCAN+rVV10", "program": "dft", "energy_above_hull_meV_per_atom": 320, "band_gap_eV": 2.52, "magnetic_order": "none"}, "notes_on_the_results": {"notes": ["Spin–orbit coupling doesn't change the gap in r²SCAN on this structure, and so is taken not to change HSE06's.", "The remaining notes are on the crystal's structure and ground state.", "Its volume ends 7% smaller than in the measured structure from which it began. The calculation leaves out thermal and zero-point expansion."]}, "run_times": {"this_property": ["HSE06 single point with band energies (58 atoms, 18 k-points, bands at 9 k-points): 66 s on 32 vCPUs (Intel Xeon).", "r²SCAN single point, 2 runs (58 atoms): 8 s (18 k-points) and 28 s (84 k-points) on 16 vCPUs (Intel Xeon).", "r²SCAN single point with band energies, 3 runs (58 atoms, 18 k-points): from 22 s (bands at 15 k-points) to 54 s (bands at 80 k-points) on 16 vCPUs (Intel Xeon), summing to 99 s.", "r²SCAN+SOC single point with band energies (58 atoms, 18 k-points, with a search for the band edges over many further k-points): 28 s on 16 vCPUs (Intel Xeon).", "Together these used 79 vCPU-minutes.", "Of these, the runs added for a study of the band edges with spin–orbit coupling (methods run: r²SCAN, r²SCAN+SOC) used 43 vCPU-minutes.", "A calculation may also rest on runs that weren't added for it."]}}